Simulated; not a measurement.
{"formula": "WFeB", "space_group": "Pnma", "property": "dilute substitutional solute", "of": {"solute": "S"}, "method": {"name": "r²SCAN supercell, relaxed in a fixed cell and corrected for its strain", "program": "dft", "known_error": "In pure non-magnetic metals, plain r²SCAN missed 22 measured heats of solution by 0.13 eV on average and up to 0.5, 32 changes of volume by 0.6 Å³ and up to 3.8, with transition metals' the worst, and 18 bindings with a vacancy by 0.07 eV and up to 0.2, and all three heats at saturation were 0.3 to 0.7 eV too high; no compound was checked; no magnet was checked in this functional."}, "notes": ["One atom of S took the place of one of B or W or Fe in an antiferromagnetic supercell of 72 atoms that repeats every 9.4 Å, and the atoms were relaxed in the fixed cell. Each of three unlike sites was calculated.", "The values leave out spin–orbit coupling.", "The remaining notes are on the crystal's structure and ground state.", "r²SCAN puts the magnetic metals Cr, Fe and Co too low in energy beside many of their compounds, so one that has been made can seem unstable, most of all where that element is among its competing phases.", "r²SCAN can give a metal moments that are too large, or that the real one lacks, and can choose the wrong order."], "structure": {"cell": {"a": 5.798, "b": 3.145, "c": 6.884}, "sites": [["W", "4c", 0.0321, 0.25, 0.1695], ["Fe", "4c", 0.1398, 0.25, 0.5589], ["B", "4c", 0.2624, 0.25, 0.865]], "relaxed_in": "r²SCAN", "starting_structure": "a calculated one from the Materials Project"}, "values": {"replaces": "B", "heat_of_solution_from_its_element_eV": 1.01, "chemical_potential_of_the_replaced_atom_for_that_heat_from_its_element_eV": -0.95, "heat_of_solution_at_saturation_eV": 2.37, "change_of_volume_Å3_per_solute_atom": 5.2}, "ground_state": {"method": "r²SCAN", "program": "dft", "energy_above_hull_meV_per_atom": 14, "magnetic_order": "antiferromagnetic"}, "notes_on_the_results": {"notes": ["Its heat of solution on B is 1.01 eV, counted from orthorhombic S₈ (space group Fddd). That is for the growth of the host that favours the solute most, with a chemical potential, counted from the element at 0 K, of −0.95 eV for B, in equilibrium with elemental Fe, elemental W and solid W₂FeB₂ from the Materials Project. The heat would be 3.69 eV on W and 3.88 eV on Fe, in the growth that favours each. So those differences needn't be site preferences. The S prefers the site of B to that of Fe by 2.87 eV where the host is grown poorest in B, and the site of B to that of W by 2.46 eV where it is poorest in W or Fe. At saturation the heat on B is 2.37 eV, with chemical potentials, counted from the elements at 0 K, of −1.36 eV for S and −0.95 eV for B, in equilibrium with elemental Fe, elemental W, solid W₂FeB₂ from the Materials Project and solid WS₂ from the Materials Project. The higher the heat at saturation, the less dissolves.", "With the S on B, relaxing moves the nearest atoms: 4 Fe by 0.06 Å outwards on average; 5 W by 0.08 Å outwards on average. The S ends 0.04 Å off the site, and as nearest neighbours has 4 Fe at 2.20 to 2.27 Å and 5 W at 2.45 to 2.53 Å. By the cell's stress and the host's bulk modulus, each atom of S would swell the crystal by 5.2 Å³, or 50% of a mean atom's volume. For the fixed cell's strain, 0.02 eV has been taken off its energy there. The S has next to no moment.", "On W the S would change the volume by +2.8 Å³, ends 0.65 Å off the site, and has 1 B at 2.04 Å, 2 Fe at 2.23 Å and 2 W at 2.44 Å. On Fe it would change the volume by +1.8 Å³, and has 4 B at 2.21 to 2.50 Å, 2 Fe at 2.29 Å and 4 W at 2.39 to 2.52 Å.", "No site between the atoms was calculated. Each cell was relaxed again after the S had been pushed 0.3 Å off its place, so that no symmetry could hold it. That gained no more than 0.02 eV. A lower form may still have been missed. Zero-point motion and the entropy of vibrations are left out."]}, "run_times": {"this_property": ["Choice of a supercell: 2 s on 16 vCPUs (AMD EPYC).", "r²SCAN single point (12 atoms, 1,296 k-points, spin-polarised): 5 s on one H100 GPU.", "r²SCAN single point, 5 runs (spin-polarised): from 57 s (12 atoms, 1,296 k-points) to 16 min (72 atoms, 6×6×6 k-mesh) on 16 vCPUs, summing to 42 min.", "r²SCAN relaxation in a fixed cell, 9 runs (72 atoms, 24 k-points, spin-polarised): from 2.1 min (4 steps) to 3.4 min (7 steps) on 16 vCPUs, summing to 25 min.", "Together these used 18 vCPU-hours and 5 s of an H100.", "Its runs, timed or not, include those on the perfect crystal, but not any shared ones behind its elements' energies and its competing phases."]}}